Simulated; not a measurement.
{"formula": "La2Pd3AgSb4", "space_group": "P-4m2", "property": "Mössbauer parameters", "of": {"nucleus": "121Sb"}, "method": {"name": "r²SCAN", "program": "dft", "known_error": "In our tests its isomer shifts missed 16 measured ones by 0.5 mm/s on average, and its quadrupole couplings missed 83 measured ones of various elements, three of them Sb's, by 10% in the median."}, "notes": ["The parameters are for atoms at rest. Velocities are for the γ ray of 37.13 keV. The coupling is eQVzz, for the ground level's tabulated quadrupole moment Q of −543 mb (Stone, IAEA, INDC(NDS)-0833, 2021). A site's number counts its element's sites in the structure's order.", "The isomer shift is against InSb, from the density at the nucleus by a straight line that is fitted to the measured shifts of 16 sites. In our tests that line put InSb itself at +0.47 mm/s, and not at zero. How well it ranks similar crystals hasn't been tested.", "Spin–orbit coupling is left out, which can move the gradients at and beside Sb. In our tests it moved some heavy elements' by next to nothing, and Bi's in Bi₂Se₃ by over half."], "values": {"sites": {"Sb1": {"isomer_shift_mm_per_s": -0.38, "quadrupole_coupling_mm_per_s": 9.13, "Vzz_1e21_V_per_m2": -20.8, "asymmetry": 0, "Vzz_axis": "along c"}, "Sb2": {"isomer_shift_mm_per_s": -0.36, "quadrupole_coupling_mm_per_s": 8.94, "Vzz_1e21_V_per_m2": -20.4, "asymmetry": 0, "Vzz_axis": "along c"}, "Sb3": {"isomer_shift_mm_per_s": 1.63, "quadrupole_coupling_mm_per_s": 1.01, "Vzz_1e21_V_per_m2": -2.3, "asymmetry": 0.54, "Vzz_axis": "at right angles to c"}}, "mean_isomer_shift_mm_per_s": 0.63}, "structure": {"cell": {"a": 4.67, "c": 10.754}, "sites": [["La", "2g", 0, 0.5, 0.2465], ["Pd", "1a", 0, 0, 0], ["Pd", "2g", 0, 0.5, 0.6221], ["Ag", "1b", 0.5, 0.5, 0], ["Sb", "1c", 0.5, 0.5, 0.5], ["Sb", "1d", 0, 0, 0.5], ["Sb", "2g", 0, 0.5, 0.8647]], "relaxed_in": "r²SCAN", "starting_structure": "a calculated one from the Alexandria database"}, "ground_state": {"method": "r²SCAN", "program": "dft", "energy_above_hull_meV_per_atom": 32, "magnetic_order": "none"}, "notes_on_the_results": {"notes": ["By Löwdin's projections, Sb1's valence shell holds 1.64 s and 3.43 p electrons, of which the p orbital along the axis of Vzz holds 1.30 electrons, and the two across it 1.06 each on average; Sb2's valence shell holds 1.64 s and 3.43 p electrons, of which the p orbital along the axis of Vzz holds 1.30 electrons, and the two across it 1.06 each on average; Sb3's valence shell holds 1.57 s and 3.80 p electrons, of which the p orbital along the axis of Vzz holds 1.27 electrons, and the two across it 1.27 each on average. These counts move charge from anions to cations, so they compare only between sites with like neighbours, and to about 0.03 electron. In our tests such counts followed large changes of a gradient, but not always those of about 10%. In a few test crystals an s electron was worth about −19 mm/s of shift, and a p electron +1."]}, "run_times": {"this_property": ["r²SCAN single point with electric field gradients (10 atoms, 1,620 k-points): 33 s on 16 vCPUs (AMD EPYC).", "r²SCAN single point with electric field gradients (10 atoms, 784 k-points): 65 s on 4 vCPUs (AMD EPYC).", "r²SCAN single point (10 atoms, 384 k-points): 49 s on 4 vCPUs (AMD EPYC).", "Together these used 16 vCPU-minutes."]}}